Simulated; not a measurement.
{"material": "NiAl(110) on Ta₂Si(112) (CuAl₂ structure)", "family": "metal films on silicides and a germanide", "design": {"metal": "NiAl(110)", "substrate": "Ta2Si(112)"}, "interface": "NiAl(110) on Ta₂Si(112) (CuAl₂ structure)", "metal_structure": "caesium chloride", "model": "A clean film on a clean face, at 0 K. It is strained to a common cell with at least six of its atoms to a layer, and never to a smaller one or a multiple of that, even where the two lattices match, so it usually meets the face at many different sites. The work of adhesion is the work to part them, or twice the metal's surface energy if that is less. The contact angle follows from it by the Young–Dupré equation.", "method": "r²SCAN+rVV10 with PAW at 450 eV, in the DFT code. The learned potential PET-MAD searched for the face's reconstruction and the film's placing, and DFT relaxed the lowest that it found, with the ceramic's lower half held and the film's outer layers rigid. There is no dipole correction. Each material's crystal and surface energy, and an insulator's band edges, were calculated once beforehand, and aren't among this design's timed runs.", "check_against_measurements": {"summary": "No measurement of wetting was found for these crystals, so the values are unchecked. On insulating oxides and halides, the same method's changes were 0.73 J/m² off, against 0.84 for predicting none.", "properties": {}}, "warnings": ["The film is perfectly ordered, and none of its elements is let gather at a face. Its contact angle is only formal."], "work_of_adhesion_J_per_m2": 3.31, "work_to_part_J_per_m2": 3.31, "work_to_part_before_sides_relax_J_per_m2": 4.0, "work_to_part_by_PET_MAD_J_per_m2": 2.89, "given_back_as_sides_relax_J_per_m2": {"film": 0.55, "ceramic": 0.14}, "contact_angle_degrees": 49, "metal_surface_energy_J_per_m2": 2.0, "ceramic_surface_energy_mean_of_both_faces_J_per_m2": 2.95, "first_layer_above_highest_ceramic_atom_angstrom": 1.89, "first_layer_to_nearest_ceramic_atom": {"Al–Ta": {"least_angstrom": 2.62, "mean_angstrom": 2.77, "film_atoms": 11, "film_atoms_near_the_least": 10, "near_means_within_angstrom": 0.35}, "Al–Si": {"least_angstrom": 2.49, "mean_angstrom": 2.87, "film_atoms": 11, "film_atoms_near_the_least": 7, "near_means_within_angstrom": 0.35}, "Ni–Ta": {"least_angstrom": 2.43, "mean_angstrom": 2.66, "film_atoms": 11, "film_atoms_near_the_least": 8, "near_means_within_angstrom": 0.35}, "Ni–Si": {"least_angstrom": 2.3, "mean_angstrom": 2.7, "film_atoms": 11, "film_atoms_near_the_least": 7, "near_means_within_angstrom": 0.35}}, "in_the_top_angstrom_of_a_cell_of_the_bare_face": "4 Ta and 2 Si", "area_angstrom2": 131.3, "film_principal_strains": [0.0498, -0.0155], "angle_as_laid_between_film_shortest_in_plane_bond_and_face_shortest_repeat_degrees": 0.0, "k_mesh": [5, 1, 1], "crystals": ["Ta₂Si is indexed in I4/mcm, with a = 6.153 Å, c = 5.041 Å, as DFT relaxed it. It started from the Materials Project's entry mp-2783, which PET-MAD relaxed first.", "NiAl is indexed in Pm-3m, with a = 2.857 Å, as DFT relaxed it. It started from the Crystallography Open Database's entry 9008802, which PET-MAD relaxed first."], "structure_relaxed_by_PET_MAD": {"cell_angstrom": [[0.0, 5.028, 0.0], [-26.105, 0.0, 0.0], [0.0, 0.0, 26.158]], "elements": ["Ta", "Ta", "Ta", "Ta", "Ta", "Ta", "Ta", "Ta", "Ta", "Si", "Si", "Si", "Si", "Si", "Si", "Ta", "Ta", "Ta", "Ta", "Ta", "Ta", "Si", "Si", "Si", "Ta", "Ta", "Ta", "Ta", "Ta", "Ta", "Si", "Si", "Si", "Ta", "Ta", "Ta", "Ta", "Ta", "Ta", "Ta", "Ta", "Ta", "Si", "Si", "Si", "Si", "Si", "Si", "Ta", "Ta", "Ta", "Ta", "Ta", "Ta", "Ta", "Ta", "Ta", "Si", "Si", "Si", "Ta", "Ta", "Ta", "Ta", "Ta", "Ta", "Si", "Si", "Si", "Ta", "Ta", "Ta", "Al", "Al", "Al", "Al", "Al", "Al", "Al", "Al", "Al", "Al", "Al", "Ni", "Ni", "Ni", "Ni", "Ni", "Ni", "Ni", "Ni", "Ni", "Ni", "Ni", "Al", "Al", "Al", "Al", "Al", "Al", "Al", "Al", "Al", "Al", "Al", "Ni", "Ni", "Ni", "Ni", "Ni", "Ni", "Ni", "Ni", "Ni", "Ni", "Ni", "Al", "Al", "Al", "Al", "Al", "Al", "Al", "Al", "Al", "Al", "Al", "Ni", "Ni", "Ni", "Ni", "Ni", "Ni", "Ni", "Ni", "Ni", "Ni", "Ni", "Al", "Al", "Al", "Al", "Al", "Al", "Al", "Al", "Al", "Al", "Al", "Ni", "Ni", "Ni", "Ni", "Ni", "Ni", "Ni", "Ni", "Ni", "Ni", "Ni"], "positions_angstrom": [[-6.525, 0.607, 5.5], [-15.227, 0.607, 5.5], [-23.929, 0.607, 5.5], [-0.762, 4.512, 5.949], [-9.463, 4.512, 5.949], [-18.165, 4.512, 5.949], [-3.586, 4.514, 5.953], [-12.288, 4.514, 5.953], [-20.99, 4.514, 5.953], [-4.317, 1.955, 5.599], [-13.018, 1.955, 5.599], [-21.72, 1.955, 5.599], [-0.033, 1.954, 5.601], [-8.735, 1.954, 5.601], [-17.436, 1.954, 5.601], [-6.526, 3.147, 6.502], [-15.228, 3.147, 6.502], [-23.93, 3.147, 6.502], [-2.176, 1.872, 7.152], [-10.878, 1.872, 7.152], [-19.58, 1.872, 7.152], [-0.003, 3.14, 7.974], [-8.704, 3.14, 7.974], [-17.406, 3.14, 7.974], [-5.096, 0.658, 7.954], [-13.798, 0.658, 7.954], [-22.5, 0.658, 7.954], [-7.957, 0.658, 7.955], [-16.659, 0.658, 7.955], [-25.36, 0.658, 7.955], [-4.348, 3.14, 7.974], [-13.05, 3.14, 7.974], [-21.752, 3.14, 7.974], [-2.175, 4.443, 8.684], [-10.877, 4.443, 8.684], [-19.579, 4.443, 8.684], [-6.531, 3.076, 9.43], [-15.229, 3.084, 9.445], [-23.925, 3.073, 9.46], [-0.762, 1.853, 10.174], [-9.482, 1.874, 10.131], [-18.179, 1.88, 10.105], [-4.342, 4.341, 10.154], [-13.051, 4.374, 10.16], [-21.755, 4.394, 10.156], [-26.092, 4.396, 10.161], [-8.712, 4.409, 10.126], [-17.402, 4.411, 10.122], [-3.576, 1.795, 10.101], [-12.292, 1.832, 10.15], [-20.966, 1.849, 10.138], [-6.535, 0.65, 10.825], [-15.198, 0.676, 10.863], [-23.923, 0.684, 10.936], [-2.128, 4.329, 11.701], [-10.854, 4.412, 11.65], [-19.548, 4.393, 11.654], [-26.059, 0.672, 12.578], [-8.639, 0.675, 12.466], [-17.275, 0.69, 12.368], [-5.103, 2.925, 12.24], [-13.938, 3.004, 12.253], [-22.414, 3.044, 12.297], [-7.886, 3.189, 12.243], [-16.726, 3.206, 12.314], [-25.274, 3.177, 12.327], [-4.487, 0.416, 12.425], [-13.156, 0.499, 12.53], [-21.773, 0.532, 12.544], [-2.324, 1.824, 12.574], [-10.939, 1.965, 12.643], [-19.521, 1.901, 12.588], [-27.543, 3.133, 14.67], [-25.252, 4.658, 14.757], [-32.385, 3.713, 14.596], [-30.19, 6.529, 14.665], [-34.778, 2.192, 14.669], [-39.421, 3.913, 14.725], [-37.081, 5.448, 14.786], [-41.701, 6.775, 14.453], [-46.696, 3.314, 14.634], [-44.347, 4.818, 14.516], [-49.081, 6.515, 14.652], [-27.605, 5.574, 14.694], [-25.348, 2.111, 14.694], [-32.698, 5.987, 13.585], [-29.799, 4.064, 14.269], [-34.768, 4.654, 14.621], [-39.268, 6.515, 14.626], [-37.091, 3.064, 14.872], [-41.905, 4.192, 14.632], [-46.657, 5.792, 14.704], [-44.132, 2.334, 14.654], [-49.084, 3.958, 14.668], [-28.838, 4.514, 16.61], [-26.458, 6.3, 16.699], [-33.501, 5.762, 16.55], [-31.189, 2.646, 16.765], [-35.886, 3.955, 16.722], [-40.672, 5.358, 16.604], [-38.284, 2.148, 16.726], [-43.05, 3.429, 16.625], [-47.823, 4.865, 16.655], [-45.418, 6.671, 16.63], [-50.192, 3.055, 16.68], [-26.471, 3.796, 16.703], [-50.176, 5.587, 16.639], [-31.177, 5.136, 16.523], [-28.817, 7.025, 16.659], [-33.552, 3.263, 16.699], [-38.302, 4.676, 16.709], [-35.86, 6.454, 16.688], [-40.648, 2.819, 16.637], [-45.447, 4.158, 16.648], [-43.03, 5.926, 16.56], [-47.811, 2.355, 16.664], [-27.621, 2.826, 18.637], [-25.248, 4.655, 18.637], [-32.367, 4.198, 18.637], [-29.994, 6.026, 18.637], [-34.74, 2.369, 18.637], [-39.487, 3.74, 18.637], [-37.114, 5.569, 18.637], [-41.86, 6.94, 18.637], [-46.606, 3.283, 18.637], [-44.233, 5.112, 18.637], [-48.98, 6.483, 18.637], [-27.621, 5.34, 18.637], [-25.248, 2.141, 18.637], [-32.367, 6.712, 18.637], [-29.994, 3.512, 18.637], [-34.74, 4.883, 18.637], [-39.487, 6.254, 18.637], [-37.114, 3.055, 18.637], [-41.86, 4.426, 18.637], [-46.606, 5.797, 18.637], [-44.233, 2.598, 18.637], [-48.98, 3.969, 18.637], [-28.808, 4.426, 20.658], [-26.434, 6.254, 20.658], [-33.554, 5.797, 20.658], [-31.181, 2.598, 20.658], [-35.927, 3.969, 20.658], [-40.674, 5.34, 20.658], [-38.3, 2.141, 20.658], [-43.047, 3.512, 20.658], [-47.793, 4.883, 20.658], [-45.42, 6.712, 20.658], [-50.166, 3.055, 20.658], [-26.434, 3.74, 20.658], [-50.166, 5.569, 20.658], [-31.181, 5.112, 20.658], [-28.808, 6.94, 20.658], [-33.554, 3.283, 20.658], [-38.3, 4.655, 20.658], [-35.927, 6.483, 20.658], [-40.674, 2.826, 20.658], [-45.42, 4.198, 20.658], [-43.047, 6.026, 20.658], [-47.793, 2.369, 20.658]]}, "structure_relaxed_by_DFT": {"cell_angstrom": [[0.0, 5.028, 0.0], [-26.105, 0.0, 0.0], [0.0, 0.0, 26.158]], "elements": ["Ta", "Ta", "Ta", "Ta", "Ta", "Ta", "Ta", "Ta", "Ta", "Si", "Si", "Si", "Si", "Si", "Si", "Ta", "Ta", "Ta", "Ta", "Ta", "Ta", "Si", "Si", "Si", "Ta", "Ta", "Ta", "Ta", "Ta", "Ta", "Si", "Si", "Si", "Ta", "Ta", "Ta", "Ta", "Ta", "Ta", "Ta", "Ta", "Ta", "Si", "Si", "Si", "Si", "Si", "Si", "Ta", "Ta", "Ta", "Ta", "Ta", "Ta", "Ta", "Ta", "Ta", "Si", "Si", "Si", "Ta", "Ta", "Ta", "Ta", "Ta", "Ta", "Si", "Si", "Si", "Ta", "Ta", "Ta", "Al", "Al", "Al", "Al", "Al", "Al", "Al", "Al", "Al", "Al", "Al", "Ni", "Ni", "Ni", "Ni", "Ni", "Ni", "Ni", "Ni", "Ni", "Ni", "Ni", "Al", "Al", "Al", "Al", "Al", "Al", "Al", "Al", "Al", "Al", "Al", "Ni", "Ni", "Ni", "Ni", "Ni", "Ni", "Ni", "Ni", "Ni", "Ni", "Ni", "Al", "Al", "Al", "Al", "Al", "Al", "Al", "Al", "Al", "Al", "Al", "Ni", "Ni", "Ni", "Ni", "Ni", "Ni", "Ni", "Ni", "Ni", "Ni", "Ni", "Al", "Al", "Al", "Al", "Al", "Al", "Al", "Al", "Al", "Al", "Al", "Ni", "Ni", "Ni", "Ni", "Ni", "Ni", "Ni", "Ni", "Ni", "Ni", "Ni"], "positions_angstrom": [[-6.525, 0.607, 5.5], [-15.227, 0.607, 5.5], [-23.929, 0.607, 5.5], [-0.762, 4.512, 5.949], [-9.463, 4.512, 5.949], [-18.165, 4.512, 5.949], [-3.586, 4.514, 5.953], [-12.288, 4.514, 5.953], [-20.99, 4.514, 5.953], [-4.317, 1.955, 5.599], [-13.018, 1.955, 5.599], [-21.72, 1.955, 5.599], [-0.033, 1.954, 5.601], [-8.735, 1.954, 5.601], [-17.436, 1.954, 5.601], [-6.526, 3.147, 6.502], [-15.228, 3.147, 6.502], [-23.93, 3.147, 6.502], [-2.176, 1.872, 7.152], [-10.878, 1.872, 7.152], [-19.58, 1.872, 7.152], [-0.003, 3.14, 7.974], [-8.704, 3.14, 7.974], [-17.406, 3.14, 7.974], [-5.096, 0.658, 7.954], [-13.798, 0.658, 7.954], [-22.5, 0.658, 7.954], [-7.957, 0.658, 7.955], [-16.659, 0.658, 7.955], [-25.36, 0.658, 7.955], [-4.348, 3.14, 7.974], [-13.05, 3.14, 7.974], [-21.752, 3.14, 7.974], [-2.175, 4.443, 8.684], [-10.877, 4.443, 8.684], [-19.579, 4.443, 8.684], [-6.535, 3.115, 9.421], [-15.236, 3.118, 9.442], [-23.929, 3.104, 9.453], [-0.723, 1.857, 10.184], [-9.451, 1.894, 10.146], [-18.144, 1.885, 10.126], [-4.344, 4.36, 10.16], [-13.057, 4.392, 10.168], [-21.748, 4.398, 10.168], [-26.1, 4.404, 10.171], [-8.71, 4.431, 10.136], [-17.414, 4.433, 10.14], [-3.605, 1.815, 10.119], [-12.306, 1.85, 10.153], [-21.006, 1.849, 10.15], [-6.538, 0.667, 10.817], [-15.215, 0.678, 10.868], [-23.92, 0.67, 10.918], [-2.149, 4.352, 11.721], [-10.858, 4.475, 11.626], [-19.557, 4.421, 11.701], [-26.041, 0.68, 12.593], [-8.643, 0.716, 12.459], [-17.24, 0.722, 12.474], [-5.13, 2.963, 12.241], [-13.933, 3.051, 12.254], [-22.455, 3.069, 12.282], [-7.88, 3.227, 12.252], [-16.699, 3.232, 12.291], [-25.278, 3.203, 12.31], [-4.497, 0.451, 12.425], [-13.143, 0.543, 12.531], [-21.802, 0.544, 12.556], [-2.31, 1.854, 12.555], [-10.938, 2.052, 12.685], [-19.519, 1.925, 12.559], [-27.549, 3.166, 14.645], [-25.255, 4.659, 14.729], [-32.391, 3.762, 14.596], [-30.183, 6.549, 14.65], [-34.765, 2.198, 14.673], [-39.418, 3.941, 14.692], [-37.074, 5.434, 14.734], [-41.64, 6.828, 14.456], [-46.711, 3.317, 14.62], [-44.379, 4.77, 14.521], [-49.089, 6.562, 14.622], [-27.646, 5.612, 14.641], [-25.369, 2.117, 14.683], [-32.714, 6.044, 13.586], [-29.8, 4.079, 14.209], [-34.759, 4.652, 14.56], [-39.248, 6.547, 14.616], [-37.079, 3.042, 14.899], [-41.934, 4.254, 14.601], [-46.672, 5.798, 14.637], [-44.051, 2.274, 14.566], [-49.069, 4.014, 14.65], [-28.845, 4.504, 16.574], [-26.463, 6.294, 16.661], [-33.495, 5.763, 16.505], [-31.195, 2.653, 16.725], [-35.867, 3.981, 16.691], [-40.663, 5.375, 16.565], [-38.29, 2.141, 16.708], [-43.054, 3.408, 16.578], [-47.816, 4.892, 16.613], [-45.404, 6.675, 16.57], [-50.184, 3.073, 16.641], [-26.472, 3.79, 16.67], [-50.172, 5.606, 16.6], [-31.168, 5.153, 16.478], [-28.815, 7.01, 16.636], [-33.558, 3.267, 16.684], [-38.297, 4.671, 16.676], [-35.864, 6.465, 16.66], [-40.637, 2.847, 16.607], [-45.456, 4.159, 16.642], [-43.025, 5.906, 16.527], [-47.807, 2.373, 16.628], [-27.617, 2.828, 18.592], [-25.243, 4.656, 18.592], [-32.363, 4.199, 18.592], [-29.99, 6.028, 18.592], [-34.736, 2.371, 18.592], [-39.483, 3.742, 18.592], [-37.109, 5.571, 18.592], [-41.856, 6.942, 18.592], [-46.602, 3.285, 18.592], [-44.229, 5.114, 18.592], [-48.975, 6.485, 18.592], [-27.617, 5.342, 18.592], [-25.243, 2.142, 18.592], [-32.363, 6.714, 18.592], [-29.99, 3.514, 18.592], [-34.736, 4.885, 18.592], [-39.483, 6.256, 18.592], [-37.109, 3.057, 18.592], [-41.856, 4.428, 18.592], [-46.602, 5.799, 18.592], [-44.229, 2.6, 18.592], [-48.975, 3.971, 18.592], [-28.803, 4.428, 20.612], [-26.43, 6.256, 20.612], [-33.55, 5.799, 20.612], [-31.176, 2.6, 20.612], [-35.923, 3.971, 20.612], [-40.669, 5.342, 20.612], [-38.296, 2.142, 20.612], [-43.042, 3.514, 20.612], [-47.789, 4.885, 20.612], [-45.416, 6.714, 20.612], [-50.162, 3.057, 20.612], [-26.43, 3.742, 20.612], [-50.162, 5.571, 20.612], [-31.176, 5.114, 20.612], [-28.803, 6.942, 20.612], [-33.55, 3.285, 20.612], [-38.296, 4.656, 20.612], [-35.923, 6.485, 20.612], [-40.669, 2.828, 20.612], [-45.416, 4.199, 20.612], [-43.042, 6.028, 20.612], [-47.789, 2.371, 20.612]]}, "run_times": ["search of a film's placings with PET-MAD (160 atoms): 209 s on 16 vCPUs (AMD EPYC).", "r²SCAN+rVV10 relaxation of a slab, 5 runs (72 to 160 atoms): 69 to 665 s each on 16 vCPUs (AMD EPYC)."]}